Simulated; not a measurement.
{"formula": "Sr5In3", "space_group": "I4/mcm", "property": "Raman spectrum", "method": {"name": "harmonic modes at Γ, from force constants by displacements in r²SCAN", "program": "The DFT code, with our own scripts for the modes and their symmetries", "known_error": "In our tests on 8 metals, half of 23 measured Raman lines were met within 2.1%, but three were 13 to 15% off."}, "notes": ["The lines' areas aren't calculated.", "Scattering by magnons is left out.", "The k-points can move a metal's low modes far: in our tests a denser mesh raised one by half in one metal, and made a large imaginary one real in another.", "Wavevectors q are in the reciprocal axes of the conventional cell."], "caution": "Some of these results are doubtful; see the notes after them.", "structure": {"cell": {"a": 8.778, "c": 16.511}, "sites": [["Sr", "4c", 0, 0, 0], ["Sr", "16l", 0.1772, 0.6772, 0.1446], ["In", "4a", 0, 0, 0.25], ["In", "8h", 0.3865, 0.8865, 0]], "relaxed_in": "r²SCAN", "starting_structure": "a measured one from the Crystallography Open Database"}, "values": {"lines_allowed_by_symmetry": 13, "strongest_line_cm-1": null, "strongest_line_percent_of_area": null, "strongest_line_efficiency_1e-9_per_cm_per_sr": null, "total_efficiency_1e-9_per_cm_per_sr": null, "lines": [{"frequency_cm-1": 56, "symmetry": "Eg", "kinetic_energy_and_motion": "In 59%, Sr 41%"}, {"frequency_cm-1": 60, "symmetry": "B1g", "kinetic_energy_and_motion": "In 73%, Sr 27%"}, {"frequency_cm-1": 70, "symmetry": "Eg", "kinetic_energy_and_motion": "In 85%, Sr 15%"}, {"frequency_cm-1": 72, "symmetry": "A1g", "kinetic_energy_and_motion": "Sr 95%"}, {"frequency_cm-1": 75, "symmetry": "Eg", "kinetic_energy_and_motion": "Sr 72%, In 28%"}, {"frequency_cm-1": 80, "symmetry": "B1g", "kinetic_energy_and_motion": "Sr 73%, In 27%"}, {"frequency_cm-1": 80, "symmetry": "B2g", "kinetic_energy_and_motion": "Sr 98%"}, {"frequency_cm-1": 90, "symmetry": "Eg", "kinetic_energy_and_motion": "Sr 73%, In 27%"}, {"frequency_cm-1": 100, "symmetry": "B2g", "kinetic_energy_and_motion": "Sr 87%"}, {"frequency_cm-1": 106, "symmetry": "Eg", "kinetic_energy_and_motion": "Sr 99%"}, {"frequency_cm-1": 110, "symmetry": "A1g", "kinetic_energy_and_motion": "Sr 95%"}, {"frequency_cm-1": 148, "symmetry": "B2g", "kinetic_energy_and_motion": "In 85%, Sr 15%"}, {"frequency_cm-1": 150, "symmetry": "A1g", "kinetic_energy_and_motion": "In 90%"}], "optical_modes_by_where_symmetry_allows_them": {"Raman": "3A1g + 2B1g + 3B2g + 5Eg", "infrared": "4A2u + 7Eu", "neither Raman nor infrared": "2A1u + 3A2g + 3B1u + B2u"}}, "ground_state": {"method": "r²SCAN", "program": "dft", "energy_above_hull_meV_per_atom": 9, "magnetic_order": "ferromagnetic", "kind_of_order_is_decided_in_this_method": false}, "notes_on_the_results": {"notes": ["The run for the vibrations, on its own k-mesh and smearing, lost the crystal's weak moments. The largest, on In, went from 0.154 to 0.000 μB. So these frequencies aren't those of the crystal's own magnetic state, which may have others.", "In r²SCAN the crystal has no gap, so any laser would be in resonance.", "Its harmonic spectrum, by frozen waves, has a mode of 144i cm⁻¹ at the zone-boundary point q = (0, 0, 1). Harmonic force constants are symmetric, but those from this crystal's frozen waves depart from that by up to 0.63 eV/Å², where under 0.01 is usual. So the waves' forces are unsound, perhaps because the electrons didn't keep one state as the atoms moved, and they don't show whether the crystal would distort. The same may have spoilt the numbers here. r²SCAN can invent an imaginary mode in a magnetic metal: in our test it gave a stable ferromagnet (hcp Co) a large one, in two programs.", "The remaining notes are on the crystal's structure and ground state.", "The magnetic order is undecided, since a rougher run with opposed spins, which are slight within the atomic spheres, ended near or below parallel spins and wasn't followed up. DFT often gives a metal weak moments that the real one lacks, so this one's may not be real."]}, "run_times": {"this_property": ["r²SCAN finite-difference Γ-point phonons with their ground state (16 atoms, 147 k-points, spin-polarised): 17 min on 16 vCPUs (AMD EPYC)."]}}